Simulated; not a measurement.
{"formula": "NiCO3", "space_group": "R-3c", "property": "surface energy and band edges", "of": {"face": "(1 0 -1 4)", "termination": "O, with NiCO at 0.75 Å beneath it as cut"}, "method": {"name": "r²SCAN+U (U = 2.4 eV on Ni) on a slab, with HSE06 for the band edges that are marked so", "program": "dft", "known_error": "Magnets with a gap are untested, and on ten faces of other crystals ionisation energies were on average 0.8 eV too low in r²SCAN and 0.4 eV off in HSE06, and up to 1.7 and 1.1 too low. No slab in those tests had a U."}, "notes": ["The slab was started in the crystal's magnetic order, and no other was tried at the face.", "The band edges are the crystal's own, and leave out the face's states in the gap.", "The moments are sizes, for each element's outermost atoms, however deep those lie. Each is within a sphere whose radius is about 0.4 of its atom's shortest bond, so a change in that bond at the face changes the value by that alone.", "The cut breaks 12.0 Ni–O (2.08 Å) bonds per nm², for the two new faces together.", "With a U, the d or f electrons at a face may have several states, and no other was sought.", "The slab is bare and stoichiometric. A learned potential (PET-OMat) chose its cut and starting positions, from which r²SCAN+U relaxed it, with its middle held. A reconstruction may have been missed.", "The remaining notes are on the crystal's structure and ground state.", "In our tests on oxides of divalent Mn or Ni, the gap in r²SCAN with a U was mostly too narrow, by up to 1.8 eV.", "r²SCAN+U can choose the wrong magnetic order, or give one to a crystal that really has none."], "caution": "The crystal's structure or ground state is in some doubt; see the notes after the results.", "values": {"surface_energy_J_per_m2": 0.64, "ionisation_energy_eV": 7.45, "electron_affinity_eV": 3.39, "ionisation_energy_hse06_eV": 8.27, "electron_affinity_hse06_eV": 2.89, "gap_at_face_eV": 3.26, "filled_surface_states_above_valence_top_eV": 0.44, "empty_surface_states_below_conduction_bottom_eV": 0.37, "tensile_surface_stress_averaged_over_directions_N_per_m": 1.7, "outer_atoms_move_out_from_slab_middle_A": {"O": -0.04}, "moment_within_spheres_of_topmost_atoms_μB": {"Ni": 1.69}, "their_moment_within_spheres_in_the_crystal_μB": {"Ni": 1.72}}, "structure": {"cell": {"a": 4.607, "c": 14.694}, "sites": [["Ni", "6b", 0, 0, 0], ["C", "6a", 0, 0, 0.25], ["O", "18e", 0.2787, 0, 0.25]], "relaxed_in": "r²SCAN+U (U = 2.4 eV on Ni)", "starting_structure": "a measured one from the Crystallography Open Database", "slab": {"atoms": 60, "thickness_A": 16.2, "surface_cell": {"a": 4.61, "b": 7.23, "gamma": 90.0}}}, "ground_state": {"method": "r²SCAN+U", "program": "dft", "energy_above_hull_meV_per_atom": 0, "magnetic_order": "antiferromagnetic"}, "notes_on_the_results": {"notes": ["The remaining notes are on the crystal's structure and ground state.", "In rougher runs, whose k-points may differ, another magnetic order has nearly the lowest one's energy, and a gap in r²SCAN+U that is about 0.4 eV narrower."]}, "run_times": {"this_property": ["The learned potential PET-OMat, first guess at the structure, which DFT may not use (10 atoms): 8 s on 4 vCPUs (Intel Xeon).", "The learned potential PET-OMat, screening and relaxations of candidate slabs, 3 runs (at most 96 atoms): from 72 s (1 face) to 3.5 min (13 faces) on 16 vCPUs (Intel Xeon), summing to 6.3 min.", "r²SCAN+U relaxation in a fixed cell, 6 runs (spin-polarised, cell with vacuum): from 24 s (40 atoms, 12 k-points, 5 steps) to 2.9 min (120 atoms, 8 k-points, 5 steps) on 16 vCPUs (AMD EPYC), summing to 7.8 min.", "r²SCAN+U single point, 9 runs (spin-polarised, cell with vacuum): from 16 s (40 atoms, 6 k-points) to 1.9 min (120 atoms, 10 k-points) on 16 vCPUs (AMD EPYC), summing to 7.3 min.", "r²SCAN+U single point, 3 runs (10 atoms, spin-polarised): from 14 s (150 k-points) to 23 s (190 k-points) on 4 vCPUs (AMD EPYC), summing to 53 s.", "r²SCAN+U single point with band energies, 3 runs (spin-polarised, cell with vacuum): from 75 s (60 atoms, 15 k-points, bands at 29 k-points) to 3.8 min (120 atoms, 10 k-points, bands at 22 k-points) on 16 vCPUs (AMD EPYC), summing to 7.5 min.", "r²SCAN+U single point with band energies, 2 runs (10 atoms, bands at 1 k-point, spin-polarised): 7 s (4×4×4 k-mesh) and 8 s (108 k-points) on 4 vCPUs (AMD EPYC).", "HSE06 single point with band energies (10 atoms, 4×4×4 k-mesh, bands at 2 k-points, spin-polarised): 19 s on 16 vCPUs (AMD EPYC).", "HSE06 single point, 3 runs (spin-polarised, cell with vacuum): from 15 min (40 atoms, 6 k-points) to 78 min (70 atoms, 6 k-points) on 16 vCPUs (AMD EPYC), summing to 2.5 h.", "Together these used 48 vCPU-hours.", "These runs were for 3 cuts of its faces together."]}}